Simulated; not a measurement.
{"material": "amorphous Sb₅₀Te₅₀", "nominal_atomic_percent": {"Sb": 50.0, "Te": 50.0}, "how_its_cells_were_made": "A learned potential (a NEP) cooled 6 melts of about 100 atoms (starting temperature 1200 K) at 0.7 to 2.1 K/ps, under 0.3 GPa, and another, PET-MAD, annealed them. VASP, in r²SCAN+rVV10 without spin, then relaxed each glass's atoms and volume at 0 K. The melts were cooled under a load, which was chosen to bring six trial glasses near their measured densities. So fast a quench leaves more disorder than a real glass has, and the composition may really crystallise or unmix.", "remarks": ["Some of these results are doubtful; see the notes after them."], "cells": 5, "density": {"method": "The volume that VASP's r²SCAN+rVV10 gave after the learned potential's quench.", "known_error": "It was about 4% under the measured density in 32 chalcogenide glasses and films.", "g_per_cm3": 5.91}, "thermal_conductivity": {"method": "Calculated by the harmonic theory of Allen and Feldman, in r²SCAN+rVV10 without spin, by our plane-wave PAW DFT code. That relaxed each cell's atoms again at its volume, to 0.003 eV/Å, and found its force constants by perturbation theory, at 300 eV and Γ. They were interpolated to 4×4×4 wavevectors, with the long-ranged forces of the Born charges. Those forces are left out in cells 3, 4 and 5, where the filled and empty levels at that k-point, which may be a defect's, lie within 0.5 eV, and the levels there are smeared by 0.05 eV. A mode's diffusivity sums its couplings to the others by the heat flux, and we gave that sum's delta function a Gaussian's standard deviation of 0.26 to 0.27 meV, which is four spacings of the lower half of the modes. The modes have Bose–Einstein statistics, and the structure is frozen at every temperature. Anharmonicity, the long free paths of sound waves, any electrons' heat and a film's interfaces are left out.", "known_error": "It usually reads low, and it failed its check on changes. For about 35 chalcogenide glasses and films at room temperature, it gave a median of about 0.75 of the measured value, and 0.6 to 1.15 for eight in ten. Most bulk selenides read about 0.7, as did Ge₂Sb₂Te₅, the best-measured film, while one laboratory's films and two Te-rich glasses mostly read high. It followed the changes among bulk Ge–Ga–Se glasses, but among like tellurides it did worse than assuming none. Other temperatures are unchecked, and many such glasses soften or crystallise below 600 K.", "numerical_tests": "In tests on about ten chalcogenide cells, another k-point moved the value at 300 K by up to 4%, and the recommended 500 eV by about 1% at most. Leaving out the Born charges' forces lowered it by 2 to 6%. VASP's force constants, with our own sum, gave 7% more in one cell. Twice the atoms moved GeSe₂'s by −1 ± 3%.", "cautions": ["Some of these results are doubtful; see the notes after them."], "at_300_k_w_per_m_k": 0.163, "its_standard_error_over_the_cells": 0.003, "by_cell_at_300_k_w_per_m_k": {"1": 0.16, "2": 0.156, "3": 0.165, "4": 0.175, "5": 0.161}, "thermal_diffusivity_at_300_k_mm2_per_s": 0.141, "by_temperature_w_per_m_k": {"100 K": 0.153, "150 K": 0.159, "200 K": 0.162, "250 K": 0.163, "300 K": 0.163, "400 K": 0.164, "500 K": 0.164, "600 K": 0.165}, "notes_on_the_results": {"cautions": ["In cells 2, 4 and 5, some interpolated modes away from Γ are imaginary, and are left out."]}}, "minimum_thermal_conductivity": {"method": "Cahill and Pohl's formula, for comparison, with the speeds of sound from Voigt's averages of VASP's r²SCAN+rVV10 elastic constants. For those a learned potential proposed how the ions follow a strain.", "known_error": "It reads high. For about 35 chalcogenides, the value at 300 K was a median 1.3 times the measured one, and 1.1 to 2.1 for eight in ten. Such cells' Young's moduli average about 14% under the measured ones, so the speeds are probably a little low.", "longitudinal_and_transverse_speeds_km_per_s": [2.2, 1.15], "at_300_k_w_per_m_k": 0.23, "at_high_temperature_w_per_m_k": 0.23}, "thermodynamics": {"method": "Our harmonic sums over the same r²SCAN+rVV10 modes of our DFT code, at constant volume.", "known_error": "They weren't checked against measurements. They leave out anharmonicity, expansion, the glass transition and the configurational entropy.", "heat_capacity_j_per_g_k": {"100 K": 0.17, "150 K": 0.185, "200 K": 0.191, "250 K": 0.194, "300 K": 0.196, "400 K": 0.198, "500 K": 0.198, "600 K": 0.199}, "vibrational_entropy_at_300_k_j_per_k_and_mole_of_atoms": 50.6, "zero_point_energy_mev_per_atom": 16.8}, "vibrations": {"method": "Our sums over the same harmonic r²SCAN+rVV10 modes and Allen–Feldman diffusivities of our DFT code, with the cells pooled. A participation ratio is 1 where all atoms share a mode's energy equally.", "known_error": "They weren't checked against measurements. In four cells of various glasses, VASP's wavenumbers agreed within about 5 cm⁻¹ (root mean square). So small a cell describes the lowest band poorly, and overstates a localised mode's participation ratio.", "columns": ["per cent of the modes", "their mean diffusivity in mm²/s", "per cent of the conductivity at 300 K", "their mean participation ratio at Γ", "per cent of the infrared intensity at Γ, by the Born charges of cells 1 and 2"], "by_wavenumber_per_cm": {"0 to 20": [4.0, 0.489, 14.0, 0.45, 1.4], "20 to 40": [13.3, 0.279, 26.8, 0.52, 5.0], "40 to 60": [17.7, 0.192, 24.6, 0.51, 10.2], "60 to 80": [15.0, 0.141, 15.2, 0.45, 13.7], "80 to 100": [9.1, 0.082, 5.3, 0.28, 13.3], "100 to 120": [6.9, 0.063, 3.1, 0.18, 19.1], "120 to 140": [10.2, 0.064, 4.6, 0.26, 18.3], "140 to 160": [14.7, 0.049, 5.0, 0.28, 13.5], "160 to 180": [8.9, 0.024, 1.4, 0.16, 5.5], "180 to 200": [0.1, 0.0, 0.0, 0.03, 0.1]}}, "notes_on_the_results": {"remarks": ["3 of the 6 melts showed Bragg peaks at first, and ended amorphous only when cooled again, faster.", "1 of the 6 melts ended with crystallites or stacked layers, and is left out."]}, "run_times": ["r²SCAN+rVV10 relaxation, perturbation theory with a field and Allen–Feldman sums in our DFT code, 2 runs (100 atoms): 3,186 to 3,332 s each on 16 vCPUs (AMD EPYC).", "r²SCAN+rVV10 relaxation, perturbation theory and Allen–Feldman sums in our DFT code, 3 runs (100 atoms): 3,005 to 3,820 s each on 16 vCPUs (AMD EPYC)."]}